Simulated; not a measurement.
{"property": "binding of a point defect to a dislocation", "host": "CdTe", "host_structure": "zinc-blende", "dislocation": "perfect screw dislocation", "burgers_vector": "1/2⟨110⟩, 4.64 Å long", "line": "⟨110⟩", "form": "shuffle set, in the middle of a six-membered ring (rings as seen along the line)", "defect": "Sn in place of Cd", "series": ["Substitutes for Cd, and its vacancy, at the perfect screw dislocation (shuffle set) in CdTe, by defect", "Sn in place of Cd at the dislocations of CdTe, by dislocation"], "definition": "The defect's energy in the perfect crystal less that at its best place found at the core, each over the same cell without it, so that a positive value means attraction. The defect is defined by the atoms added and removed, and may take any shape. The main value has the Fermi level at the middle of each method's own gap, and on each side the charge that HSE06 makes stable there, among those found. The cores' own bands keep their filling.", "cell": "A periodic cell of 576 atoms, 18.5 Å long along the line, has two straight dislocations of opposite sign. Each lies 23 Å from the nearest other, and the cell was strained to cancel its mean stress, except along the line. They were begun undissociated, and the cell is too small for widely split partials. One dislocation takes the defect.", "method": "Plane-wave PAW DFT in our DFT code, at 0 K, with no vibrations or spin–orbit coupling. Every run has a cutoff of 330 eV (the middle of its fade, and below the program's default for many elements), with our DFT code's larger frozen core for Cd and Te, and Gaussian smearing of 0.01 eV. r²SCAN relaxed the structures, at its own lattice. The values in HSE06 and a dielectric-dependent r²SCAN hybrid (13.3% exact exchange, which is 1/ε∞ in r²SCAN) are single points on those. Each supercell's energy follows our DFT code's search for lower electronic states, magnetic ones included. The reference is a perfect supercell of 576 atoms with the same length along the line. Forces are under 0.02 eV/Å, at the k-point (¼, ¼, ¼). Charged cells have Kumagai and Oba's correction, with r²SCAN's static permittivity (a mean of 10.7), and the two cells are aligned by the potential at the atoms farthest from the cores. A charge counts only where our own test finds its carriers bound to the defect, and not spread through the cell or along a core. A carrier that only a hybrid's own relaxation would trap is missed.", "search": "At the core the learned potential PET-MAD made 57 relaxations, from unlike sites and from random leaps. At each charge of the main search another learned potential relaxed 37 starts. DFT relaxed 21 structures: the lowest of those and some sites picked for their strain or bonding, and at other charges its own lowest and some with a bond opened. The perfect crystal was searched likewise, with 11 in DFT.", "known_errors": "This kind of calculation missed its small check against measurements. In Si, r²SCAN binds neutral O 44% and neutral B 90% more strongly than measured, and neutral Au 53% more weakly, though measurements average over sites. A weaker check of sites, mostly against images of nitride alloys, passed with 9 of 10: in eight cases in GaN, AlN and diamond (four from one experiment) r²SCAN puts the solute on the observed side of the core, as its size alone would, and in GaN it picks the dislocation that gathers more Al, but not the one that gathers more Mg. Binding energies in other hosts, and the charge levels, are unchecked. In 15 repeats, a cell with 1.8 times the atoms changed r²SCAN's binding by 0.025 eV (3%) on average, and by up to 0.08 eV (20%) for a charged dopant in GaAs. In 5, a longer line changed it by 0.016 eV (1%) on average. In 29 random cases, two searches from different seeds, one twice as wide and neither with exchanges of atoms, gave main values within 0.05 eV in 25. For a vacancy and an interstitial in SiC they differed by 0.6 and 0.7 eV (19 and 66%). In 6 cases the energy at some charge differed by over 0.1 eV, so the other charges and the levels are less sure. On 67 bindings in 14 semiconductors, r²SCAN in VASP differed by 0.024 eV (2%) on average, and at most by 0.18 eV (43%), for Cu in InP. That leaves out five in which VASP ended in another spin state, and those in which it gave no value. In 58 tests of r²SCAN, PBEsol and RPBE on small cells, these settings gave forces within 0.5% of those at 600 eV with the default cores.", "charge": {"at_the_core": 0, "in_the_perfect_crystal": 1}, "binding_energy_eV": {"r²SCAN": 0.83, "HSE06": 0.81, "dielectric-dependent r²SCAN hybrid": 0.85}, "agreement": "All find attraction. They span 0.04 eV, or 5% of their mean size.", "by_charge": {"+2": {"r²SCAN at the core": "4 Te at 2.78–2.83 Å, 0.0 μB", "r²SCAN in the perfect crystal": "4 Te at 2.81 Å, 0.0 μB", "binding_eV": {"r²SCAN": 0.28, "HSE06": 0.39}}, "+1": {"r²SCAN at the core": "4 Te at 2.84–3.20 Å, 1.0 μB", "r²SCAN in the perfect crystal": "4 Te at 2.94 Å, 1.0 μB", "binding_eV": {"r²SCAN": 0.39, "HSE06": 0.39}}, "0": {"r²SCAN at the core": "4 Te at 2.93–3.39 Å, 0.0 μB", "r²SCAN in the perfect crystal": "4 Te at 3.06 Å, 0.0 μB", "binding_eV": {"r²SCAN": 0.93, "HSE06": 0.94}}, "−2": {"r²SCAN at the core": "leaves electrons in a band", "r²SCAN in the perfect crystal": "leaves electrons in a band"}}, "charge_levels": {"about": "Transitions between the charges that count, in eV above the perfect crystal's valence edge, so with no shallow, hydrogen-like ones. HSE06 has only the charges that r²SCAN makes stable, or nearly so, in or near its gap, at the core or in the crystal. The core's are given only within the window in which the clean core stays neutral, as judged by the clean array's bands and by opening a bond to trap two carriers. Here it's narrowed by a deeper trap, which separate runs found by relaxing a guest's charged form without the guest.", "r²SCAN": {"crystal's_gap": 1.17, "in_the_perfect_crystal": {"+2/+1": 0.38, "+1/0": 0.69}, "window": [0.12, 1.07], "at_the_core": {"+2/0": 0.21}, "binding_eV_with_the_Fermi_level_at_the_window's_ends": [0.28, 0.93]}, "HSE06": {"crystal's_gap": 1.52, "in_the_perfect_crystal": {"+2/+1": 0.66, "+1/0": 0.9}, "window": [0.25, 1.41], "at_the_core": {"+2/0": 0.5}, "binding_eV_with_the_Fermi_level_at_the_window's_ends": [0.39, 0.94]}}, "by_place": {"about": "r²SCAN's binding at each unlike place that it relaxed, with the charge 0 there and in the perfect crystal.", "columns": ["x from the core's middle (Å)", "y", "the clean site's volume (% over the crystal's)", "nearest atoms", "binding (eV)"], "rows": [[-2.7, -0.5, -0.9, "4 Te at 2.93–3.39 Å", 0.93], [-0.5, 2.8, -0.3, "4 Te at 2.93–3.41 Å", 0.91], [-2.7, -0.6, -0.9, "4 Te at 2.86–3.48 Å", 0.87], [1.5, -0.4, -0.9, "5 Te at 2.95–3.41 Å", 0.8], [-5.4, -4.5, 0.6, "4 Te at 2.98–3.17 Å", 0.24], [-3.9, 3.1, -2.5, "4 Te at 3.01–3.10 Å", 0.23], [12.2, -8.4, -0.1, "4 Te at 3.01–3.09 Å", 0.02, "between the dislocations"]]}, "structures_in_r²SCAN": {"about": "Of the main states. Atoms are given in Å from the guest, with z along the line, and at the core y normal to {111}. The crystal's nearest neighbours are 2.84 Å apart. A Löwdin charge depends on its basis, and suits only a comparison of the two places.", "clean_core": {"period_ang": 4.64, "in_9.27_ang_of_line": {"rings_of_3_4_5_or_7_atoms": {}, "atoms_without_their_four_usual_neighbours": {}}, "shortest_and_longest_bonds_ang": {"Cd–Te": [2.8, 3.01]}, "least_and_greatest_bond_angle_deg": [89, 134]}, "at_the_core": {"ang_from_the_core's_middle": 2.8, "clean_site's_Voronoi_volume_percent_over_the_crystal's": -0.9, "clean_site's_neighbours": {"Te": 4}, "electron's_potential_energy_at_the_clean_site_over_the_far_atoms'_eV": -0.09, "nearest_atoms": "4 Te at 2.93–3.39 Å", "ang_off_its_site": 0.41, "host_atoms_that_moved_over_0.3_bonds": 0, "Lowdin_charge_e": 0.18, "moment_added_to_the_cell_muB": 0.0, "atoms": ["Sn 0.00 0.00 0.00", "Te 1.40 -1.19 -2.29", "Te -2.63 -1.32 -0.50", "Te -0.22 2.59 -1.52", "Te 1.79 -1.48 2.47", "Cd -1.46 3.45 0.94", "Te -0.12 2.35 3.25", "Cd 4.01 -0.44 -1.11", "Cd -3.93 -0.37 1.83", "Cd 0.11 -0.39 4.37", "Te 3.84 2.24 0.04", "Cd 2.49 3.31 -2.18", "Cd 1.48 -4.05 -2.00", "Cd 2.51 3.25 2.52", "Cd -2.50 -4.16 -0.04", "Cd 0.02 -0.26 -4.86", "Te -4.10 2.44 1.26", "Cd -4.03 -0.32 -2.83", "Te -2.57 -1.31 4.22"]}, "in_the_perfect_crystal": {"nearest_atoms": "4 Te at 2.94 Å", "ang_off_its_site": 0.01, "host_atoms_that_moved_over_0.3_bonds": 0, "Lowdin_charge_e": 0.29, "moment_added_to_the_cell_muB": 1.0, "guest's_Hirshfeld_moment_muB": 0.13, "charge_correction_eV": 0.06, "atoms": ["Sn 0.00 0.00 0.00", "Te 0.00 2.94 0.00", "Te 1.39 -0.97 2.40", "Te -2.78 -0.98 0.01", "Te 1.40 -0.98 -2.40", "Cd -0.03 0.03 -4.70", "Cd 1.34 -3.86 -2.32", "Cd -2.68 -3.86 0.00", "Cd 1.34 -3.86 2.32", "Cd -0.03 0.03 4.70", "Cd -4.06 0.03 -2.38", "Cd -1.37 3.82 -2.38", "Cd -1.37 3.82 2.38", "Cd -4.06 0.03 2.39", "Cd 4.10 0.03 2.32", "Cd 2.76 3.82 0.00", "Cd 4.10 0.03 -2.32"]}}, "run_times": ["r²SCAN relaxation of the host alone in the dipole's cell, with a search for lower electronic states, in our DFT code (576 atoms): 68 s on one H100.", "a search of a defect's sites and shapes, with the learned potential PET-MAD, 2 runs (576 atoms): 136 to 243 s each on 16 vCPUs (AMD EPYC 9755, Intel Xeon).", "r²SCAN relaxation of the defect in the dipole's cell, with a search for lower electronic states, in our DFT code, 21 runs (576 atoms): 70 to 327 s each on one H100.", "relaxations with a learned potential, and not DFT, 8 runs (576 atoms): 6 to 11 s each on one shared H100.", "r²SCAN relaxation of the host after the guest has left, in the dipole's cell, with a search for lower electronic states, in our DFT code (576 atoms): 75 s on one H100.", "HSE06 single point of the defect in the dipole's cell, with a search for lower electronic states, in our DFT code, 3 runs (576 atoms): 157 to 168 s each on one H100.", "HSE06 single point of the host alone in the dipole's cell, with a search for lower electronic states, in our DFT code (576 atoms): 155 s on one H100.", "r²SCAN relaxation of carriers that the clean core traps, in the dipole's cell, with a search for lower electronic states, in our DFT code (576 atoms): 76 s on one H100.", "r²SCAN relaxation of carriers that the clean core traps, in the dipole's cell, with a search for lower electronic states, in our DFT code (576 atoms): 81 s on one H200.", "dielectric-dependent r²SCAN hybrid single point of the defect in the dipole's cell, with a search for lower electronic states, in our DFT code (576 atoms): 249 s on one H100.", "dielectric-dependent r²SCAN hybrid single point of the host alone in the dipole's cell, with a search for lower electronic states, in our DFT code (576 atoms): 225 s on one H100.", "r²SCAN relaxation of the host alone in the perfect supercell, with a search for lower electronic states, in our DFT code (576 atoms): 61 s on one H100.", "r²SCAN relaxation of the defect in the perfect supercell, with a search for lower electronic states, in our DFT code, 11 runs (576 atoms): 69 to 191 s each on one H100.", "HSE06 single point of the defect in the perfect supercell, with a search for lower electronic states, in our DFT code, 3 runs (576 atoms): 171 to 186 s each on one H100.", "HSE06 single point of the host alone in the perfect supercell, with a search for lower electronic states, in our DFT code (576 atoms): 135 s on one H200.", "dielectric-dependent r²SCAN hybrid single point of the defect in the perfect supercell, with a search for lower electronic states, in our DFT code (576 atoms): 253 s on one H100.", "dielectric-dependent r²SCAN hybrid single point of the host alone in the perfect supercell, with a search for lower electronic states, in our DFT code (576 atoms): 201 s on one H200."]}